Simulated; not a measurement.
{"material": "amorphous Nb₄₇Bi₂₄La₁₅Zn₁₄ oxide", "nominal_atomic_percent": {"Bi": 8.28, "La": 5.17, "Nb": 16.21, "O": 65.52, "Zn": 4.83}, "how_its_cells_were_made": "The learned potential PET-MAD-S 1.6 cooled 6 melts of about 101 atoms (starting temperature 3400 to 4100 K) at 74 to 91 K/ps, with its pressure corrected to DFT's, to 45% of their starting temperature, and then to 300 K in a few ps. VASP, in r²SCAN+rVV10 without spin, then relaxed each glass's atoms and volume at 0 K. Springs kept the hot anions from pairing. So fast a quench leaves more disorder than a real glass has, and the composition may really crystallise or unmix.", "cell": "Number 5 of 6. One cell's values scatter about the glass's.", "atoms_in_the_cell": {"Bi": 9, "La": 5, "Nb": 16, "O": 66, "Zn": 5}, "structure": {"method": "A learned potential's quench, last relaxed in r²SCAN+rVV10 by our DFT code.", "cubic_cell_side_angstrom": 11.422, "positions_angstrom": {"Bi": [[7.8, 3.19, 7.44], [2.01, 5.87, 10.17], [11.05, 1.27, 3.87], [4.73, 10.32, 1.66], [3.25, 0.03, 4.91], [8.56, 1.51, 1.1], [7.17, 10.22, 10.48], [1.66, 8.08, 1.48], [3.83, 3.85, 7.13]], "La": [[8.42, 10.92, 6.71], [4.86, 3.11, 10.97], [6.78, 6.32, 8.71], [2.35, 7.24, 5.5], [1.99, 0.04, 10.18]], "Nb": [[5.58, 6.84, 0.36], [2.46, 1.87, 1.83], [11.2, 1.45, 7.28], [11.33, 4.44, 6.04], [10.92, 8.88, 4.16], [8.07, 10.08, 2.94], [8.08, 4.78, 0.26], [3.63, 8.45, 9.15], [5.32, 9.46, 6.74], [3.35, 5.39, 2.63], [10.2, 7.48, 7.0], [0.13, 2.97, 0.02], [10.51, 8.66, 10.43], [6.74, 1.6, 4.12], [5.06, 0.77, 8.31], [8.88, 4.33, 3.92]], "O": [[7.68, 5.82, 4.4], [2.16, 2.83, 0.02], [9.65, 3.46, 0.1], [11.3, 7.11, 5.43], [7.36, 1.7, 6.09], [6.06, 2.27, 8.71], [6.32, 5.1, 10.64], [8.41, 7.0, 7.07], [0.35, 2.57, 5.65], [4.67, 5.2, 1.27], [4.3, 0.82, 10.03], [9.12, 5.07, 2.09], [6.58, 7.88, 10.56], [3.55, 10.22, 3.27], [9.78, 9.05, 5.85], [5.3, 11.3, 6.39], [9.14, 4.06, 5.9], [6.93, 9.02, 5.92], [1.97, 1.25, 3.65], [4.96, 1.31, 4.3], [11.16, 7.81, 2.57], [3.92, 10.18, 8.28], [10.85, 8.29, 8.51], [0.63, 7.6, 10.84], [8.73, 8.31, 3.45], [11.33, 1.52, 10.35], [9.01, 2.44, 3.56], [5.33, 8.02, 8.07], [1.67, 4.97, 6.2], [6.1, 4.55, 6.89], [2.2, 0.21, 1.06], [2.9, 9.31, 10.63], [9.57, 1.0, 8.16], [8.09, 0.8, 10.59], [0.27, 4.64, 10.48], [9.42, 7.87, 0.21], [8.92, 9.73, 9.48], [11.22, 10.32, 10.85], [7.16, 3.18, 0.68], [4.22, 6.88, 10.23], [10.77, 4.68, 4.21], [0.28, 2.37, 1.79], [2.38, 7.63, 8.12], [7.25, 6.34, 1.2], [8.49, 10.42, 1.2], [1.18, 9.35, 4.62], [10.54, 0.36, 5.85], [2.49, 3.83, 2.75], [10.26, 10.47, 3.38], [4.6, 8.11, 1.32], [7.89, 11.32, 4.42], [11.01, 3.33, 7.83], [4.25, 5.57, 4.33], [3.67, 4.18, 9.14], [6.83, 3.49, 3.98], [10.81, 5.72, 7.52], [4.0, 8.88, 5.65], [4.26, 1.96, 1.56], [8.74, 5.36, 9.94], [6.87, 0.86, 2.33], [1.15, 0.52, 7.98], [2.3, 6.91, 3.23], [6.55, 10.79, 8.43], [2.21, 6.08, 0.9], [6.32, 9.53, 2.82], [3.74, 1.74, 7.3]], "Zn": [[9.27, 7.07, 1.97], [7.81, 7.56, 5.08], [10.33, 4.67, 9.12], [5.97, 5.0, 4.9], [9.86, 0.22, 9.95]]}}, "density": {"method": "The volume that VASP's r²SCAN+rVV10 gave after the learned potential's quench.", "known_error": "It was 4% from the measured density (root mean square) in 45 oxide glasses and dense films.", "g_per_cm3": 6.07}, "thermal_conductivity": {"method": "Calculated by the harmonic theory of Allen and Feldman, in r²SCAN+rVV10 without spin, by our plane-wave PAW DFT code. That relaxed the cell's atoms again at its volume, to 0.003 eV/Å, and found its force constants by perturbation theory, at 500 eV and Γ. They were interpolated to 4×4×4 wavevectors, with the long-ranged forces of the Born charges. A mode's diffusivity sums its couplings to the others by the heat flux, and we gave that sum's delta function a Gaussian's standard deviation of 0.93 meV, which is four spacings of the lower half of the modes. The modes have Bose–Einstein statistics, and the structure is frozen at every temperature. Anharmonicity, the long free paths of sound waves, any electrons' heat and a film's interfaces are left out.", "known_error": "It usually reads low, and it failed its check on films. For about 55 bulk oxide glasses at room temperature, it gave a median 0.8 of the measured value, and 0.65 to 1.1 for eight in ten. About a quarter of those were measured as diffusivities, which we multiplied by our own heat capacities. For 19 oxide and nitride films the median was 0.8 too, but that range was 0.5 to 1.6, and it predicted the changes between one laboratory's films no better than assuming none. In–Zn and In–Ga–Zn oxides read 0.45 to 0.75, and no oxide of Hf or Zr could be checked. Other temperatures are nearly unchecked, and the cold values can be much lower still, as Si₃N₄'s was at 100 K.", "cautions": ["Some of these results are doubtful; see the notes after them."], "at_300_k_w_per_m_k": 0.666, "along_x_y_and_z_at_300_k_w_per_m_k": [0.649, 0.726, 0.625], "by_temperature_w_per_m_k": {"100 K": 0.368, "150 K": 0.481, "200 K": 0.563, "250 K": 0.623, "300 K": 0.666, "400 K": 0.722, "500 K": 0.753, "600 K": 0.772}, "notes_on_the_results": {"cautions": ["In this cell, some interpolated modes away from Γ are imaginary, and are left out."]}}, "dielectric_response": {"method": "Perturbation theory in r²SCAN+rVV10 by our DFT code, on a shifted 2×2×2 mesh, with the ions' part from the harmonic modes at Γ. One soft mode can dominate that part in a cell.", "known_error": "These weren't themselves checked against measurements. In 356 oxide cells both constants were a median 2% above those of a method in VASP, whose static constant erred by about 25% against measured oxides. That one was 1.6 to 1.8 times too high for five of nine films with much La or Zr, and only 0.4 to 0.6 of the four highest measured constants, those of Nb₂O₅, SrTa₂O₆, LaLuO₃ and a bismuth borate.", "electronic_dielectric_constant": 4.63, "static_dielectric_constant": 26.7, "mean_born_charges_e": {"Bi": 4.22, "La": 4.5, "Nb": 5.6, "O": -2.45, "Zn": 2.38}}, "run_times": ["r²SCAN+rVV10 relaxation, perturbation theory with a field and Allen–Feldman sums in our DFT code (101 atoms): 695 s on 16 vCPUs (AMD EPYC)."]}